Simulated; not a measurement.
{"fragment": "cyclo[C(CH2CH3)(SiI)CHCHCHCH]", "formula": "SiC7H9I", "face": "NiSi(111)", "about": "Part of a network of reactions for the thermal atomic layer deposition of NiSi on itself. The slab was cut from the crystal at rev-vdW-DF2's lattice (a = 5.156, b = 3.364, c = 5.600 Å), and is 8.2 Å thick, with its lowest 57% of atoms held and Ni and Si outermost. In rev-vdW-DF2 it had the lowest surface energy, by only 1 to 3%, of 39 endings of 9 low-index faces that aren't polar, each in its smallest cell, at chemical potentials midway between those of the film's equilibria with its two neighbouring solids. In rev-vdW-DF2's tests of this slab with Cl, CO and an adatom, a finer k-mesh than the energies' moved an energy of adsorption by up to 0.01 eV (0.8%), a wider cell (where the site was the same) by 0.009 eV (0.7%), and more held layers by 0.03 eV (2.3%), where the percentages are of those energies' mean size.", "method": "Plane-wave PAW DFT. rev-vdW-DF2 made the structures and vibrations, from starts that learned potentials proposed, and r²SCAN+rVV10, optB88-vdW and RPBE are single points on those structures. optB88-vdW is close kin to rev-vdW-DF2, so their agreement shows little, and RPBE has no dispersion, so it binds large fragments too weakly. A star marks what is adsorbed. Each fragment is alone in its cell on a clean face, where a film that grows is crowded and rough. Energies are electronic, with no zero-point energy unless they say so. The slab is Ni42Si48, with its lowest 51 atoms held, in a cell of 1.16 nm² by 27.5 Å, with a dipole correction. Its k-mesh is 2×2 shifted for structures and 3×3 shifted for energies, which are extrapolated from a Gaussian smearing of 0.2 eV. Each energy had a search for lower electronic states. rev-vdW-DF2's also tested for a magnet, and the other methods have spin only where it found one. Free molecules and solids were relaxed in rev-vdW-DF2 too, in cells and meshes of their own, and each method has one cutoff for them and the slab. Atoms count as bonded within 1.22 times the sum of their covalent radii plus 0.1 Å, and hollows of different stacking aren't told apart. Wavenumbers are with the slab held still, so by the reduced mass the stretch of a bond to one of its atoms is too low, by up to about half where that atom is much the lighter.", "search": "The learned potential PET-MAD relaxed 112 starts, which were made by docking it at random sites. It then tried 96 changes to the lowest. Another learned potential relaxed 144 more starts. DFT relaxed 5 of the proposed structures.", "known_errors": ["Against 9 binding energies of H, O and small molecules on Ru, Rh and Ir, derived from measurements, the mean absolute error was 0.33 eV (29% of the mean size) in rev-vdW-DF2, 0.49 (43%) in r²SCAN+rVV10, 0.33 (29%) in optB88-vdW and 0.29 (25%) in RPBE. In rev-vdW-DF2, all of them were too strong. RPBE's error is mostly that of NH₃ and two alkanes, which it binds too weakly or not at all. In rev-vdW-DF2, 7 differences between them of over 0.2 eV (0.61 on average) were 25% off, and 100% had the right sign. So rev-vdW-DF2 missed our pass mark (0.2 eV and 25%, with differences under 50% off and 85% right in sign). Trends between faces are barely tested. No measured case had a halogen, a precursor or a large ligand, or was on Mo or a compound.", "A random 75 early fragments were searched again, about three times as hard and from another seed. In rev-vdW-DF2 that found a state over 0.1 eV lower (3% of a mean formation energy) in 6 of them, by at most 0.8 eV. The larger ones among them had had about 50 to 65 starts on PET-MAD, where later ones have 112."], "first_starts_that_became_something_else_on_PET-MAD": {"[CH3][CH2][C]12[CH][CH][CH][CH]1[Si]2[I]*": 19, "cyclo[C(CH2CH3)(Si)CHCHCHCH]* + I*": 17, "cyclo[C(CH2CH3)CH(SiI)CHCHCH]*": 4, "(EtCp)* + I* + Si*": 2, "others": 12}, "formation_energy_eV": {"reaction": "7 CH4(g) + SiH4(g) + HI(g) → cyclo[C(CH2CH3)(SiI)CHCHCHCH]* + 12 H2(g)", "rev-vdW-DF2": 4.17, "r²SCAN+rVV10": 4.82, "optB88-vdW": 4.27, "RPBE": 7.1, "range": "2.93 eV, 58% of their mean size (0.65 eV without RPBE)", "signs": "agree"}, "in_rev-vdW-DF2": {"bonded": "Si to 1 Ni and 2 Si; C to 1 Si (×3); C to 1 Ni", "bonds_to_the_slab_Å": {"Si9–Ni(s)": [2.25], "Si9–Si(s)": [2.4, 2.88], "C11–Si(s)": [1.93], "C13–Si(s)": [1.97], "C15–Si(s)": [1.91], "C17–Ni(s)": [2.09]}, "own_bonds_Å": {"C1–C5": 1.53, "C5–C8": 1.54, "C8–Si9": 1.96, "Si9–I10": 2.5, "C8–C11": 1.54, "C11–C13": 1.55, "C13–C15": 1.55, "C8–C17": 1.54, "C15–C17": 1.56}, "bader_charge_e": -1.74, "bader_charges_e": {"C1": 0.02, "C5": 0.05, "C8": -0.57, "Si9": 1.19, "I10": -0.48, "C11": -0.61, "C13": -0.57, "C15": -0.61, "C17": -0.17}, "work_function_eV": {"clean": 4.92, "with_it": 4.5}, "d_band_centre_of_the_bonded_atoms_when_clean_eV": -1.96, "largest_move_of_a_slab_atom_Å": 0.47, "poses_and_their_eV_above_it_on_the_structures_mesh": [["Si to 1 Ni and 2 Si; C to 1 Si (×3); C to 1 Ni", 0.0], ["Si to 1 Ni and 3 Si; I to 1 Si; C to 1 Si (×3); C to 1 Ni and 1 Si", 0.04], ["Si to 2 Ni and 1 Si; C to 1 Si (×3); C to 1 Ni and 1 Si", 0.23], ["Si to 1 Ni and 1 Si; C to 1 Si (×2)", 0.38], ["Si to 2 Ni and 1 Si; C to 1 Si (×3); C to 1 Ni", 0.42]], "structure_Å": "C1 0.00 0.00 4.30; H2 -0.08 0.04 5.39; H3 0.21 -1.05 4.02; H4 -0.98 0.27 3.88; C5 1.10 0.94 3.80; H6 2.05 0.70 4.31; H7 0.86 1.98 4.09; C8 1.33 0.89 2.29; Si9 1.84 -0.87 1.60; I10 3.43 -2.01 3.16; C11 0.11 1.32 1.44; H12 -0.83 0.82 1.69; C13 0.04 2.86 1.53; H14 -0.58 3.21 2.37; C15 1.53 3.29 1.72; H16 1.65 3.97 2.57; C17 2.33 1.96 1.80; H18 3.26 2.03 2.39; Ni(s) 2.29 -0.86 -0.60; Si(s) 0.74 0.95 -0.35; Si(s) 0.58 -2.32 0.17; Si(s) -0.84 3.41 -0.15; Si(s) 2.21 3.91 0.04; Ni(s) 2.94 1.65 -0.17"}, "run_times": ["a search for a fragment's poses with the learned potential PET-MAD (108 atoms): 821 s on 16 vCPUs (AMD EPYC).", "relaxations with a learned potential, and not DFT (108 atoms): 32 s on one shared H100.", "rev-vdW-DF2 relaxation of a slab, 6 runs (90 to 108 atoms): 40 to 330 s each on 16 vCPUs (AMD EPYC, Intel Xeon).", "rev-vdW-DF2 single point on a slab, with a search for lower electronic states, 4 runs (90 to 108 atoms): 25 to 626 s each on 16 vCPUs (AMD EPYC, Intel Xeon).", "r²SCAN+rVV10 single point on a slab, with a search for lower electronic states, 2 runs (90 to 108 atoms): 171 to 403 s each on 16 vCPUs (AMD EPYC, Intel Xeon).", "optB88-vdW single point on a slab, with a search for lower electronic states, 2 runs (90 to 108 atoms): 38 to 54 s each on 16 vCPUs (AMD EPYC).", "RPBE single point on a slab, with a search for lower electronic states, 2 runs (90 to 108 atoms): 40 to 64 s each on 16 vCPUs (AMD EPYC, Intel Xeon).", "rev-vdW-DF2 force constants of an adsorbate by finite differences in the DFT code, 3 runs (108 atoms): 649 to 873 s each on 16 vCPUs (AMD EPYC, Intel Xeon)."]}